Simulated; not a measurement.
{"formula": "ScRuGa5", "space_group": "P4/mmm", "property": "Mössbauer parameters", "of": {"nucleus": "99Ru"}, "method": {"name": "r²SCAN", "program": "dft", "known_error": "In our tests its isomer shifts missed 11 measured ones by 0.06 mm/s on average, of a range of 1.9."}, "notes": ["The parameters are for atoms at rest. Velocities are for the γ ray of 89.4 keV. The coupling is eQVzz, for the excited level's tabulated quadrupole moment Q of +231 mb (Stone, IAEA, INDC(NDS)-0833, 2021).", "The isomer shift is against Ru metal, from the density at the nucleus by a straight line that is fitted to the measured shifts of 11 sites. Four of those are complex ions, which we calculated in salts of our own choice. We haven't compared this nucleus's calculated couplings with measured ones."], "caution": "Some of these results are doubtful; see the notes after them.", "structure": {"cell": {"a": 4.209, "c": 6.661}, "sites": [["Sc", "1a", 0, 0, 0], ["Ru", "1b", 0, 0, 0.5], ["Ga", "1c", 0.5, 0.5, 0], ["Ga", "4i", 0, 0.5, 0.2965]], "relaxed_in": "r²SCAN", "starting_structure": "a calculated one from the Open Quantum Materials Database"}, "values": {"sites": {"Ru": {"isomer_shift_mm_per_s": -0.35, "quadrupole_coupling_mm_per_s": 0.07, "Vzz_1e21_V_per_m2": 0.96, "asymmetry": 0, "Vzz_axis": "along c"}}}, "ground_state": {"method": "r²SCAN", "program": "dft", "energy_above_hull_meV_per_atom": 14, "magnetic_order": "none"}, "notes_on_the_results": {"notes": ["At Ru, a coarser mesh of k-points changes the quadrupole coupling by 0.01 mm/s.", "By Löwdin's projections, Ru's d orbitals hold 7.63 electrons, and dxy + dx²−y² − (dxz + dyz)/2 − dz² is +0.06, with z along the axis of Vzz. These counts move charge from anions to cations, so they compare only between sites with like neighbours, and to about 0.03 electron. A positive imbalance makes Vzz more positive, but uneven p orbitals, which aren't counted, often outweigh it."]}, "run_times": {"this_property": ["r²SCAN single point with electric field gradients (7 atoms, 3,388 k-points): 11 s on 16 vCPUs (AMD EPYC).", "r²SCAN single point with electric field gradients (7 atoms, 1,536 k-points): 19 s on 4 vCPUs (AMD EPYC).", "r²SCAN single point (7 atoms, 720 k-points): 17 s on 4 vCPUs (AMD EPYC).", "Together these used 5.3 vCPU-minutes."]}}